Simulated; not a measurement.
{"material": "amorphous SiO₂/largely crystalline HfO₂ with an oxide layer of 75% P and 25% Ge", "family": "dipole layers between amorphous silica and largely crystalline hafnia", "design": {"dopant": "P", "codopant": "Ge", "share": 25}, "added_cations_1e14_per_cm2": {"Ge": 1.81, "P": 5.44}, "method": "Learned potentials made this structure. NEP89 quenched the two films, and PET-MAD relaxed them, and then, with every mass set to 25 u, melted the middle of the stack at 5000 K, held it at 3200 K for 4.5 ps, cooled it to 1400 K in 9 ps and then to 100 K, and relaxed it. r²SCAN at 500 eV (PAW, Γ point, dipole correction) then relaxed it for up to 12 steps, towards 0.12 eV/Å. Atoms tagged 0 stayed where the potentials put them, and those tagged 2 moved as one body. The undoped stacks' and crystalline oxides' values were calculated beforehand in the DFT code, with the same PAW files. A threshold shift is the vacuum step of a blank, which is the same stack with a layer of HfO₂, less this stack's. In trials with P alone, no chain of bonds joined the silica to the hafnia in 3 of 16 cells. The shift of such a cell is that of two separate faces with the oxide between them, and not of a bonded gate stack.", "check_against_measurements": "This method missed its check: for six elements, differences between mean shifts were 0.32 V off, where 0.25 was allowed and predicting no change gives 0.44. That supports a large change's direction, and not its size. The other quantities are unchecked. No measured shift was compared for Ge. No measured shift was compared for P.", "limits": "There is no silicon channel, gate metal or fixed charge, and the layer was put at the interface by hand. The potentials have no explicit long-range electrostatics. PET-MAD's energies favour large dipoles more than r²SCAN's do, so it probably exaggerates differences between layers. The slab's free faces can set its gap. The melt's height is fixed by an assumed volume for each oxide, which the added thickness mostly repeats.", "note": "This is one small glass. Its step scatters from glass to glass by 0.6 to 1.2 V, depending on the layer, so only the mean of many is a prediction. A state's shares are as the DFT code divides it among the atoms, and another division would give other shares.", "zero_of_the_shifts": "The blank only adds HfO₂ to HfO₂, which should shift nothing, yet its vacuum step lies 0.26 ± 0.05 V from that of the stack with no layer, for an unknown cause. So the zero of these shifts is unsure by about that much, and those from the blank were mostly more negative than the measured ones. This layer's mean shift is negative from the blank and positive from the stack with no layer, so the calculation doesn't show which way it moves a threshold.", "threshold_shift_of_all_cells_V": {"mean": -0.185, "standard_error": 0.107, "cells": 119, "mean_from_the_stack_with_no_layer": 0.08}, "r2SCAN": {"vacuum_step_hafnia_less_silica_eV": 0.035, "slab_gap_eV": 2.88, "highest_filled_state_shares": {"O": 0.95, "Si": 0.0, "Hf": 0.05, "P": 0.0, "Ge": 0.0}, "lowest_empty_state_shares": {"O": 0.52, "Si": 0.02, "Hf": 0.08, "P": 0.04, "Ge": 0.34}, "threshold_shift_V": -1.326, "largest_force_left_eV_per_angstrom": 0.12, "dopants": {"Ge": {"effective_coordination_number": 3.94, "oxygen_bond_angstrom": 1.749, "share_of_its_oxygens_on_Si": 0.25, "share_of_its_oxygens_on_Hf": 0.62}, "P": {"effective_coordination_number": 3.91, "oxygen_bond_angstrom": 1.536, "share_of_its_oxygens_on_Si": 0.09, "share_of_its_oxygens_on_Hf": 0.74}}, "Si_O_Si_bridges": 46, "oxygens_on_one_Si": 4, "O_O_bonds": 0}, "structure_from_the_learned_potentials": {"cell_angstrom": [10.5, 10.5, 30.0], "elements": "O Si O Si O O O Si Si Si Si O O O O O O O Si O O O O O O O O Si Si O O O Si Si Si Si O O O O O Si O Si Si O O Si O O O Si Si Si O O Si O O O O O O O O O O Si Si O O Si O O O Hf Hf O O O O Hf Hf O O Hf O O O Hf Hf O Hf O O O O O O Hf Hf Hf O Hf Hf O O O O O O O O O Hf Hf Hf O O O O Hf Hf O O O Hf O O Hf O Hf Hf O Hf O O O O Hf O O O O O O P P O O O O O O O O O O O Ge O P O O O P O P Ge P O", "tags": "000111001000100001110011001000101100001100001110000111111100111110111110122111221122221221111121112222111211111111122221222222111121212122122222111111111111111111111111111", "positions_angstrom": [[5.39, 8.342, 5.788], [2.246, 3.444, 5.872], [2.34, 6.485, 7.856], [2.382, 8.938, 11.473], [9.111, 5.206, 10.625], [6.198, 9.38, 12.826], [1.194, 2.421, 5.154], [0.856, 8.887, 6.37], [7.885, 4.359, 10.011], [4.861, 2.137, 6.486], [2.404, 6.354, 6.227], [0.125, 1.775, 7.479], [9.676, 9.325, 10.248], [1.341, 10.381, 5.933], [5.27, 7.155, 8.103], [6.27, 3.005, 6.498], [5.158, 4.375, 8.347], [3.504, 3.734, 10.214], [1.59, 1.263, 11.131], [5.551, 6.869, 12.343], [3.773, 2.955, 5.579], [7.704, 4.504, 8.382], [8.84, 9.694, 12.702], [3.149, 4.72, 12.795], [3.962, 6.274, 5.858], [1.108, 8.76, 7.968], [2.415, 8.021, 10.131], [6.443, 4.4, 7.351], [5.823, 9.786, 6.401], [7.312, 9.922, 5.813], [7.42, 0.227, 10.168], [1.628, 7.661, 5.632], [6.402, 5.523, 12.334], [7.028, 1.646, 10.832], [0.986, 2.712, 8.459], [5.941, 8.342, 8.959], [6.418, 5.698, 6.359], [5.719, 9.681, 8.03], [2.599, 0.011, 11.135], [0.898, 8.821, 12.165], [4.353, 1.982, 8.037], [0.433, 1.247, 5.976], [5.031, 0.62, 5.928], [8.786, 10.09, 6.365], [10.124, 9.752, 11.743], [5.272, 8.584, 10.406], [3.63, 8.558, 12.428], [1.553, 7.498, 8.869], [9.752, 8.802, 6.102], [9.444, 0.815, 5.514], [1.853, 4.984, 5.537], [2.525, 3.952, 11.49], [0.117, 5.192, 10.074], [5.193, 8.397, 12.014], [0.145, 0.794, 11.688], [2.073, 2.506, 12.039], [7.443, 10.356, 13.183], [5.618, 2.254, 10.278], [0.121, 3.906, 9.106], [8.699, 10.322, 7.981], [7.548, 8.247, 9.19], [6.603, 4.965, 10.835], [5.531, 4.451, 13.228], [0.302, 6.634, 9.399], [1.57, 1.776, 9.61], [2.088, 3.343, 7.471], [1.301, 4.938, 11.143], [8.355, 9.656, 9.386], [4.641, 3.078, 9.234], [8.094, 2.802, 10.441], [7.111, 1.291, 12.446], [5.295, 6.881, 6.502], [6.486, 9.094, 18.524], [7.787, 0.514, 24.842], [7.458, 9.264, 23.028], [4.804, 5.562, 20.788], [7.369, 8.978, 16.525], [0.916, 0.48, 21.175], [10.227, 0.518, 24.791], [4.93, 9.27, 22.832], [3.836, 3.901, 20.413], [7.552, 4.165, 19.423], [1.096, 4.013, 23.317], [2.536, 4.012, 24.844], [4.977, 7.518, 24.79], [8.932, 5.764, 24.417], [6.316, 4.093, 21.137], [7.786, 4.013, 24.846], [2.209, 2.264, 23.029], [10.463, 2.284, 20.689], [4.833, 5.507, 17.004], [0.652, 0.156, 18.302], [5.119, 2.18, 15.959], [8.224, 9.039, 20.47], [2.537, 0.513, 24.843], [0.549, 4.15, 16.539], [7.089, 2.536, 15.777], [0.53, 7.582, 21.25], [7.459, 2.265, 23.03], [3.681, 5.763, 24.418], [3.682, 9.262, 24.417], [6.346, 4.015, 23.318], [9.046, 3.694, 20.551], [10.425, 5.71, 20.696], [10.217, 9.394, 20.658], [2.209, 9.264, 23.029], [1.337, 6.152, 19.237], [3.367, 6.605, 17.858], [8.55, 6.068, 20.004], [6.175, 0.622, 21.146], [4.654, 3.604, 17.186], [10.032, 1.561, 16.351], [6.457, 5.684, 15.947], [5.955, 5.696, 18.909], [7.288, 0.291, 19.561], [1.095, 0.514, 23.318], [8.932, 2.264, 24.419], [10.227, 4.019, 24.788], [10.181, 2.271, 22.833], [9.094, 0.822, 20.171], [7.787, 7.514, 24.843], [1.096, 7.514, 23.315], [8.932, 9.264, 24.418], [2.536, 7.512, 24.841], [10.18, 9.273, 22.832], [10.18, 5.772, 22.832], [7.191, 7.532, 19.651], [3.654, 1.021, 19.654], [6.57, 2.324, 19.196], [4.914, 2.246, 20.6], [2.209, 5.762, 23.029], [2.743, 10.482, 18.267], [6.346, 7.514, 23.317], [0.968, 4.031, 21.204], [6.346, 0.513, 23.317], [10.365, 6.49, 17.082], [7.459, 5.763, 23.031], [10.228, 7.519, 24.788], [6.083, 7.248, 21.191], [3.682, 2.263, 24.419], [4.931, 2.269, 22.835], [4.976, 4.018, 24.79], [4.977, 0.515, 24.789], [4.93, 5.772, 22.834], [4.054, 3.008, 14.458], [7.72, 0.096, 14.83], [9.853, 4.964, 16.704], [0.575, 1.542, 17.568], [8.763, 4.518, 17.708], [9.587, 8.908, 16.535], [3.959, 5.446, 15.045], [4.688, 0.508, 17.182], [9.159, 5.232, 15.327], [7.752, 5.67, 13.177], [3.411, 6.919, 20.347], [5.4, 8.844, 15.942], [10.143, 8.215, 18.891], [7.785, 0.36, 17.403], [2.011, 1.616, 17.05], [7.732, 6.154, 14.865], [7.748, 7.86, 14.903], [9.652, 7.792, 17.543], [2.31, 8.593, 18.961], [0.23, 2.55, 18.648], [8.127, 7.366, 17.642], [4.373, 9.971, 15.975], [4.549, 0.432, 14.804], [4.145, 4.438, 13.943], [8.294, 1.339, 16.072], [2.551, 7.071, 19.093], [3.007, 9.475, 16.386]]}, "structure_after_r2SCAN": {"cell_angstrom": [10.5, 10.5, 30.0], "elements": "O Si O Si O O O Si Si Si Si O O O O O O O Si O O O O O O O O Si Si O O O Si Si Si Si O O O O O Si O Si Si O O Si O O O Si Si Si O O Si O O O O O O O O O O Si Si O O Si O O O Hf Hf O O O O Hf Hf O O Hf O O O Hf Hf O Hf O O O O O O Hf Hf Hf O Hf Hf O O O O O O O O O Hf Hf Hf O O O O Hf Hf O O O Hf O O Hf O Hf Hf O Hf O O O O Hf O O O O O O P P O O O O O O O O O O O Ge O P O O O P O P Ge P O", "tags": "000111001000100001110011001000101100001100001110000111111100111110111110122111221122221221111121112222111211111111122221222222111121212122122222111111111111111111111111111", "positions_angstrom": [[5.39, 8.342, 5.788], [2.246, 3.444, 5.872], [2.34, 6.485, 7.856], [2.393, 8.922, 11.468], [9.098, 5.215, 10.606], [6.2, 9.355, 12.763], [1.194, 2.421, 5.154], [0.856, 8.887, 6.37], [7.88, 4.353, 10.004], [4.861, 2.137, 6.486], [2.404, 6.354, 6.227], [0.125, 1.775, 7.479], [9.693, 9.309, 10.215], [1.341, 10.381, 5.933], [5.27, 7.155, 8.103], [6.27, 3.005, 6.498], [5.158, 4.375, 8.347], [3.488, 3.736, 10.192], [1.604, 1.245, 11.113], [5.574, 6.84, 12.329], [3.773, 2.955, 5.579], [7.704, 4.504, 8.382], [8.84, 9.669, 12.643], [3.124, 4.726, 12.758], [3.962, 6.274, 5.858], [1.108, 8.76, 7.968], [2.424, 8.006, 10.123], [6.443, 4.4, 7.351], [5.823, 9.786, 6.401], [7.312, 9.922, 5.813], [7.423, 0.226, 10.149], [1.628, 7.661, 5.632], [6.386, 5.472, 12.292], [7.026, 1.642, 10.819], [0.986, 2.712, 8.459], [5.941, 8.342, 8.959], [6.418, 5.698, 6.359], [5.719, 9.681, 8.03], [2.613, -0.008, 11.116], [0.905, 8.799, 12.14], [4.353, 1.982, 8.037], [0.433, 1.247, 5.976], [5.031, 0.62, 5.928], [8.786, 10.09, 6.365], [10.138, 9.73, 11.714], [5.254, 8.557, 10.392], [3.629, 8.519, 12.424], [1.553, 7.498, 8.869], [9.752, 8.802, 6.102], [9.444, 0.815, 5.514], [1.853, 4.984, 5.537], [2.506, 3.947, 11.47], [0.104, 5.198, 10.066], [5.188, 8.357, 11.999], [0.157, 0.77, 11.654], [2.076, 2.494, 12.011], [7.44, 10.321, 13.122], [5.615, 2.252, 10.269], [0.121, 3.906, 9.106], [8.699, 10.322, 7.981], [7.546, 8.247, 9.186], [6.575, 4.952, 10.778], [5.49, 4.39, 13.136], [0.297, 6.634, 9.382], [1.58, 1.763, 9.591], [2.088, 3.343, 7.471], [1.283, 4.936, 11.131], [8.36, 9.65, 9.382], [4.638, 3.079, 9.234], [8.094, 2.798, 10.43], [7.112, 1.274, 12.42], [5.295, 6.881, 6.502], [6.5, 8.893, 18.351], [7.803, 0.28, 24.681], [7.474, 9.03, 22.868], [4.824, 5.368, 20.645], [7.381, 8.844, 16.4], [0.941, 0.25, 21.001], [10.243, 0.285, 24.63], [4.946, 9.037, 22.671], [3.86, 3.706, 20.284], [7.587, 3.967, 19.285], [1.112, 3.78, 23.156], [2.552, 3.779, 24.683], [4.993, 7.285, 24.63], [8.948, 5.53, 24.256], [6.344, 3.891, 20.971], [7.802, 3.78, 24.685], [2.225, 2.03, 22.868], [10.493, 2.058, 20.537], [4.853, 5.379, 16.929], [0.654, 0.006, 18.079], [5.058, 2.073, 15.879], [8.238, 8.834, 20.315], [2.553, 0.279, 24.682], [0.645, 4.037, 16.378], [7.032, 2.405, 15.722], [0.536, 7.352, 21.089], [7.475, 2.032, 22.869], [3.697, 5.53, 24.257], [3.698, 9.029, 24.256], [6.362, 3.782, 23.158], [9.07, 3.483, 20.396], [10.447, 5.479, 20.541], [10.229, 9.167, 20.529], [2.225, 9.03, 22.868], [1.356, 5.98, 19.072], [3.402, 6.509, 17.735], [8.58, 5.871, 19.848], [6.187, 0.42, 20.982], [4.607, 3.488, 17.1], [10.034, 1.464, 16.186], [6.483, 5.496, 15.862], [5.984, 5.516, 18.762], [7.316, 0.093, 19.424], [1.111, 0.28, 23.157], [8.948, 2.031, 24.258], [10.243, 3.786, 24.627], [10.197, 2.038, 22.672], [9.111, 0.62, 20.034], [7.803, 7.28, 24.682], [1.112, 7.281, 23.154], [8.948, 9.03, 24.257], [2.552, 7.279, 24.68], [10.196, 9.04, 22.671], [10.196, 5.539, 22.671], [7.228, 7.33, 19.496], [3.659, 0.85, 19.494], [6.589, 2.134, 19.028], [4.941, 2.055, 20.446], [2.225, 5.529, 22.868], [2.732, 10.314, 18.126], [6.362, 7.28, 23.156], [0.992, 3.805, 21.04], [6.362, 0.28, 23.156], [10.415, 6.359, 16.903], [7.475, 5.53, 22.87], [10.244, 7.286, 24.627], [6.121, 7.03, 21.03], [3.698, 2.03, 24.258], [4.947, 2.036, 22.674], [4.992, 3.784, 24.629], [4.993, 0.282, 24.628], [4.946, 5.539, 22.673], [4.017, 2.959, 14.377], [7.704, 0.009, 14.756], [9.929, 4.819, 16.56], [0.607, 1.411, 17.387], [8.863, 4.359, 17.578], [9.603, 8.763, 16.36], [3.969, 5.405, 14.979], [4.697, 0.365, 17.051], [9.198, 5.064, 15.196], [7.753, 5.523, 13.106], [3.419, 6.73, 20.221], [5.434, 8.778, 15.736], [10.173, 8.066, 18.714], [7.833, 0.212, 17.299], [2.042, 1.488, 16.873], [7.762, 5.995, 14.8], [7.733, 7.702, 14.785], [9.681, 7.646, 17.366], [2.302, 8.441, 18.865], [0.248, 2.385, 18.491], [8.165, 7.195, 17.475], [4.368, 9.86, 15.822], [4.47, 0.357, 14.675], [4.127, 4.39, 13.887], [8.287, 1.248, 15.994], [2.559, 6.918, 18.971], [3.027, 9.314, 16.253]]}, "run_times": ["melt and quench of 2 cells with the learned potential PET-MAD, 64 runs (171 atoms): 2,592 to 8,457 s each on 4 vCPUs (AMD EPYC, Intel Xeon).", "r²SCAN relaxation, 127 runs (171 atoms): 116 to 1,870 s each on 16 vCPUs (AMD EPYC, Intel Xeon).", "HSE06 single point, 4 runs (171 atoms): 499 to 594 s each on 16 vCPUs (AMD EPYC)."]}